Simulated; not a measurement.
{"material": "amorphous As₄₃Sb₉Se₄₈", "family": "chalcogenide glasses", "design": {"Ge": 0, "As": 43, "Sb": 9, "Si": 0, "Ga": 0, "chalcogens": {"Se": 100}}, "nominal_atomic_percent": {"As": 43, "Sb": 9, "Se": 48.0}, "method": "One small cell of this glass, which a learned potential quenched from the melt. r²SCAN-D3 in the DFT code relaxed the atoms without spin, in a cell whose volume the potential had set, and HSE06 was run on the result. A gap lies between a cell's highest filled and lowest empty levels at Γ. The gap without tail states leaves about four orbitals per hundred atoms out of each band. The formation energy is from the elements' crystals, with no correction. The quench is many orders of magnitude faster than any real melt's, and the glass has no hydrogen or pores, so a deposited film may be denser or lighter. This composition may crystallise or unmix when it is really melted. In tests r²SCAN-D3 lowered the potential's resting cells by 20 to 75 meV/atom, so the potential's structures are approximate. No glass with Sb and without Ge was compared with measurements. In such selenides this potential has given Sb four Se at 2.72 Å, where measured Ge–Ga–Sb–Se glasses have three at 2.58 Å, so this network may be its artefact.", "check_against_measurements": "None of these values has been checked against measurements.", "atoms_in_the_cell": {"As": 35, "Sb": 7, "Se": 39}, "shows_crystalline_order": false, "formation_energy_ev_per_atom": -0.025, "r2scan_gap_ev": 0.803, "r2scan_gap_without_tail_states_ev": 1.449, "hse06_gap_ev": 1.196, "hse06_gap_without_tail_states_ev": 1.89, "relaxation": {"converged": true, "steps": 21, "energy_change_ev": -2.194, "largest_force_left_ev_per_angstrom": 0.026}, "structure_from_the_learned_potential": {"cubic_cell_side_angstrom": 13.462, "positions_angstrom": {"As": [[3.987, 11.112, 12.453], [6.891, 12.154, 6.51], [1.033, 8.136, 6.71], [7.185, 9.78, 12.744], [7.022, 3.179, 12.196], [8.921, 13.064, 11.478], [0.666, 4.605, 1.768], [3.269, 12.675, 3.948], [11.718, 4.344, 9.806], [2.165, 7.069, 3.9], [4.043, 10.082, 10.208], [11.594, 10.506, 7.828], [1.066, 13.348, 12.037], [7.422, 6.279, 3.428], [0.505, 13.013, 9.628], [6.068, 11.394, 9.649], [6.016, 11.231, 2.626], [8.939, 8.751, 5.8], [11.997, 6.06, 4.199], [11.667, 5.412, 12.05], [10.054, 13.173, 6.028], [4.936, 9.123, 0.153], [5.824, 0.552, 1.032], [2.718, 5.736, 8.544], [3.087, 9.287, 3.287], [4.725, 13.419, 9.108], [5.528, 10.068, 6.62], [11.699, 2.181, 11.055], [8.35, 4.322, 2.21], [0.707, 2.289, 11.404], [6.392, 12.01, 12.01], [6.507, 4.741, 0.615], [6.534, 6.754, 11.068], [12.591, 7.673, 1.098], [10.412, 0.906, 8.24]], "Sb": [[5.633, 9.0, 4.125], [9.743, 3.285, 7.037], [7.664, 2.015, 3.606], [12.082, 10.429, 12.205], [0.517, 0.848, 2.543], [5.952, 5.153, 6.796], [0.832, 7.807, 10.888]], "Se": [[3.588, 4.031, 7.109], [10.523, 1.533, 4.567], [11.034, 9.475, 0.927], [7.974, 10.448, 1.449], [1.12, 1.795, 9.082], [11.148, 3.241, 13.112], [5.11, 1.862, 2.929], [1.178, 9.489, 12.858], [8.163, 1.058, 1.215], [1.933, 2.637, 1.275], [2.781, 11.959, 9.1], [11.048, 5.992, 1.988], [12.072, 11.843, 5.866], [7.865, 6.446, 13.083], [2.289, 10.685, 5.056], [8.815, 6.327, 5.392], [9.678, 10.95, 10.817], [2.171, 12.422, 1.799], [11.005, 8.329, 6.966], [0.462, 9.909, 8.298], [13.324, 8.084, 3.473], [7.192, 2.828, 6.745], [9.391, 4.529, 9.392], [3.346, 7.786, 7.395], [2.635, 6.053, 1.799], [7.556, 12.234, 4.193], [1.805, 0.927, 4.8], [0.626, 5.478, 12.137], [8.287, 0.538, 9.336], [12.432, 13.058, 13.107], [4.374, 7.366, 12.054], [5.065, 1.854, 12.587], [11.73, 8.055, 10.772], [5.425, 5.233, 4.247], [4.915, 0.055, 6.683], [0.195, 4.286, 4.136], [5.839, 4.495, 10.547], [0.425, 6.032, 7.793], [7.315, 8.768, 7.607]]}}, "structure_relaxed_by_dft": {"cubic_cell_side_angstrom": 13.462, "positions_angstrom": {"As": [[3.389, 10.839, 12.554], [6.924, 11.995, 6.535], [1.317, 7.856, 6.694], [7.166, 9.928, 12.702], [6.744, 3.078, 12.206], [8.926, 12.936, 11.558], [0.718, 4.671, 1.595], [3.042, 12.747, 3.977], [11.68, 4.527, 10.157], [2.308, 7.102, 3.767], [3.801, 10.233, 10.177], [11.669, 10.27, 7.763], [1.135, 13.428, 12.155], [7.399, 6.095, 3.313], [0.524, 13.052, 9.742], [5.955, 11.487, 9.749], [6.188, 11.149, 2.783], [9.036, 8.502, 5.584], [12.195, 6.252, 4.218], [11.912, 5.677, 12.35], [10.04, 13.427, 6.248], [4.932, 9.092, 13.422], [4.926, 0.712, 0.814], [2.766, 5.397, 8.61], [3.342, 9.325, 3.241], [4.703, 0.129, 9.053], [5.605, 9.912, 6.587], [11.873, 2.402, 11.465], [8.265, 4.15, 2.052], [0.905, 2.403, 11.548], [6.535, 12.243, 12.049], [6.376, 4.773, 0.565], [6.775, 6.703, 10.931], [12.538, 7.651, 0.956], [10.376, 0.976, 8.517]], "Sb": [[5.825, 8.877, 4.151], [9.88, 3.415, 7.427], [7.065, 2.134, 3.309], [12.114, 10.602, 11.805], [0.08, 0.758, 2.684], [6.097, 5.028, 6.929], [1.069, 7.817, 10.687]], "Se": [[3.738, 3.834, 7.065], [10.987, 1.747, 5.094], [11.203, 9.564, 0.588], [8.017, 10.266, 1.446], [0.966, 1.819, 9.101], [11.439, 3.575, 0.068], [4.619, 2.453, 2.495], [1.444, 9.396, 12.841], [7.331, 0.801, 1.015], [1.564, 2.442, 1.186], [2.704, 12.088, 8.886], [10.836, 6.514, 2.237], [11.928, 11.825, 5.983], [7.961, 6.277, 12.948], [2.526, 10.581, 5.115], [8.873, 6.078, 5.242], [9.742, 10.915, 10.625], [1.701, 12.33, 1.996], [11.093, 8.076, 6.798], [0.57, 9.727, 8.105], [0.077, 8.174, 3.412], [7.397, 2.795, 6.858], [9.325, 4.37, 9.916], [3.511, 7.558, 7.685], [2.775, 6.106, 1.674], [7.752, 12.207, 4.306], [1.479, 0.794, 4.951], [0.868, 5.503, 11.963], [8.226, 0.601, 9.534], [12.531, 13.055, 13.277], [4.565, 7.387, 11.733], [4.553, 2.042, 12.272], [11.987, 8.087, 10.585], [5.405, 5.213, 4.414], [5.062, 0.125, 6.666], [0.238, 4.383, 3.943], [5.86, 4.536, 10.417], [0.495, 5.829, 7.771], [7.569, 8.777, 7.491]]}}, "run_times": ["a learned potential's quench at 0.5 K/ps in LAMMPS, 4 melts to a run, 4 runs (400 atoms): 5,209 to 5,247 s each on 4 vCPUs (AMD EPYC).", "a learned potential's quench of 6 small cells in LAMMPS (81 atoms): 225 s on 4 vCPUs (Intel Xeon).", "r²SCAN-D3 relaxation, 6 runs (80 to 81 atoms): 125 to 494 s each on 16 vCPUs (AMD EPYC, Intel Xeon).", "r²SCAN-D3 single point, 6 runs (80 to 81 atoms): 10 to 29 s each on 16 vCPUs (AMD EPYC, Intel Xeon).", "HSE06 single point, 6 runs (80 to 81 atoms): 29 to 64 s each on 16 vCPUs (AMD EPYC, Intel Xeon)."]}